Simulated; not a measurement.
{"formula": "Mg2PdO4", "space_group": "Imma", "property": "phonon spectrum", "method": {"name": "harmonic phonons by finite displacements in r²SCAN", "program": "The DFT code for the forces and phonopy 4.13 for the interpolation, with our own scripts for the force constants and sums", "known_error": "In our tests of r²SCAN on insulators without moments, the highest optical frequency at Γ, without any longitudinal shift, was typically 1.3% from the measured one (91 crystals) and the entropy at 298 K 1.2% (62), with nine in ten within about 6 and 4%, but one soft polar mode was 30% too low."}, "notes": ["The force constants are from frozen waves at 5 distinct wavevectors, on a superlattice that is at least 11 Å across.", "The LO–TO splitting is from Born charges and ε∞ found by perturbation theory with r²SCAN.", "The optical frequencies at Γ are without the shift of the longitudinal modes.", "The sums over the modes are given whether or not the crystal survives to each temperature, and leave out anharmonicity and thermal expansion.", "An instability between the calculated wavevectors could be missed, as could a weak one to a uniform strain.", "The Debye temperature is that of a Debye spectrum with the same mean frequency, and can lie far from the usual one, which rests on the sound waves.", "The dispersion's lines are in the reciprocal axes of the conventional cell, and run from Γ up to the wave that doubles the primitive cell. A point with * is interpolated, which is least sure for the lowest branches, and can make a real mode imaginary. At ζ = 0 the longitudinal modes have their shift for that direction.", "Wavevectors q are in the reciprocal axes of the conventional cell."], "caution": "The crystal's structure or ground state is in some doubt; see the notes after the results.", "values": {"has_imaginary_modes": false, "highest_frequency_cm-1": 717, "optical_frequencies_at_gamma_cm-1": [175, 198, 202, 230, 234, 250, 260, 260, 271, 310, 313, 316, 345, 346, 383, 400, 413, 445, 453, 466, 469, 474, 475, 489, 496, 499, 502, 518, 527, 535, 543, 543, 586, 596, 599, 634, 635, 649, 652], "highest_longitudinal_frequency_at_gamma_cm-1": 717, "frequencies_at_zone_boundary_cm-1": {"q = (1/2, 0, 1/2)": [90, 94, 174, 174, 178, 183, 231, 234, 252, 257, 296, 298, 315, 332, 360, 366, 367, 376, 381, 406, 414, 436, 439, 459, 468, 481, 490, 499, 505, 509, 535, 536, 537, 542, 564, 569, 603, 617, 624, 634, 665, 683], "q = (0, 1/2, 1/2)": [109, 114, 139, 139, 175, 216, 227, 243, 253, 254, 277, 300, 306, 314, 332, 341, 360, 380, 394, 404, 411, 446, 460, 461, 464, 488, 490, 492, 506, 508, 519, 523, 562, 566, 572, 575, 589, 590, 635, 652, 676, 680], "q = (0, 0, 1)": [129, 132, 136, 168, 184, 219, 224, 226, 263, 266, 291, 296, 298, 315, 325, 328, 363, 392, 415, 419, 431, 439, 441, 461, 469, 476, 482, 496, 497, 503, 516, 540, 553, 561, 575, 593, 593, 604, 616, 634, 648, 680], "q = (1/2, 1/2, 0)": [137, 137, 151, 151, 214, 214, 239, 239, 267, 267, 271, 271, 316, 316, 354, 354, 361, 361, 405, 405, 427, 427, 437, 437, 477, 477, 501, 501, 507, 507, 546, 546, 551, 551, 577, 577, 595, 595, 628, 628, 666, 666]}, "dispersion_cm-1": {"(ζ, 0, 0)": {"ζ = 0": [0, 0, 0, 175, 198, 202, 230, 250, 255, 259, 260, 271, 310, 313, 316, 346, 370, 383, 400, 413, 452, 453, 466, 469, 474, 489, 495, 499, 502, 516, 518, 527, 535, 543, 543, 586, 596, 634, 635, 649, 652, 681], "ζ = 1/2*": [87, 115, 147, 181, 193, 219, 221, 225, 236, 272, 286, 286, 323, 336, 349, 356, 370, 385, 386, 402, 421, 432, 449, 451, 469, 488, 496, 501, 506, 512, 515, 536, 540, 547, 566, 573, 591, 623, 636, 645, 650, 669], "ζ = 1": [129, 132, 136, 168, 184, 219, 224, 226, 263, 266, 291, 296, 298, 315, 325, 328, 363, 392, 415, 419, 431, 439, 441, 461, 469, 476, 482, 496, 497, 503, 516, 540, 553, 561, 575, 593, 593, 604, 616, 634, 648, 680]}, "(0, ζ, 0)": {"ζ = 0": [0, 0, 0, 175, 198, 202, 234, 234, 250, 259, 260, 271, 310, 313, 316, 345, 346, 383, 400, 416, 445, 453, 466, 469, 474, 475, 489, 495, 499, 503, 527, 535, 543, 543, 586, 592, 596, 599, 635, 649, 652, 694], "ζ = 1/2*": [89, 122, 157, 158, 183, 200, 212, 238, 253, 253, 267, 297, 317, 334, 346, 349, 352, 356, 387, 416, 418, 427, 446, 465, 485, 488, 491, 495, 496, 503, 521, 539, 562, 563, 564, 579, 594, 605, 628, 651, 666, 675], "ζ = 1": [129, 132, 136, 168, 184, 219, 224, 226, 263, 266, 291, 296, 298, 315, 325, 328, 363, 392, 415, 419, 431, 439, 441, 461, 469, 476, 482, 496, 497, 503, 516, 540, 553, 561, 575, 593, 593, 604, 616, 634, 648, 680]}, "(0, 0, ζ)": {"ζ = 0": [0, 0, 0, 175, 198, 202, 230, 234, 254, 259, 260, 271, 313, 315, 316, 345, 346, 384, 400, 413, 445, 465, 466, 474, 475, 489, 489, 495, 499, 502, 518, 527, 543, 543, 575, 586, 599, 604, 634, 635, 652, 717], "ζ = 1/2*": [80, 83, 122, 166, 188, 209, 210, 232, 238, 268, 277, 278, 300, 335, 341, 346, 358, 369, 397, 418, 440, 444, 471, 471, 471, 473, 488, 489, 496, 497, 513, 540, 544, 557, 565, 596, 596, 605, 628, 636, 655, 701], "ζ = 1": [129, 132, 136, 168, 184, 219, 224, 226, 263, 266, 291, 296, 298, 315, 325, 328, 363, 392, 415, 419, 431, 439, 441, 461, 469, 476, 482, 496, 497, 503, 516, 540, 553, 561, 575, 593, 593, 604, 616, 634, 648, 680]}}, "density_of_states": {"bin_width_cm-1": 40, "percent_of_modes": [0, 1, 2, 4, 5, 6, 8, 5, 8, 6, 7, 8, 12, 8, 8, 5, 6, 1]}, "mean_frequency_cm-1": 409, "mean_frequency_by_element_cm-1": {"Mg": 345, "Pd": 269, "O": 475}, "debye_temperature_of_the_mean_frequency_K": 784, "widest_gap_cm-1": 0, "zero_point_energy_meV_per_atom": 76.0, "vibrational_free_energy_meV_per_atom": {"50 K": 76, "100 K": 75, "200 K": 70, "298 K": 58, "600 K": -12, "1000 K": -159}, "vibrational_entropy_J_per_K_mol_atoms": {"50 K": 0.4, "100 K": 2.3, "200 K": 8.3, "298 K": 14.6, "600 K": 29.1, "1000 K": 41.1}, "isochoric_heat_capacity_J_per_K_mol_atoms": {"50 K": 1.2, "100 K": 4.9, "200 K": 13.1, "298 K": 17.9, "600 K": 22.8, "1000 K": 24.1}, "isochoric_specific_heat_at_298_K_J_per_g_K": 0.573, "mean_on_site_force_constant_N_per_m": {"Mg": 194, "Pd": 608, "O": 231}, "rms_displacement_along_one_axis_at_298_K_Å": {"Mg": 0.072, "Pd": 0.054, "O": 0.071}, "rms_displacement_along_one_axis_at_0_K_Å": {"Mg": 0.049, "Pd": 0.029, "O": 0.051}, "rms_displacement_by_axis_at_298_K_Å": {"Mg": {"a": 0.074, "b": 0.069, "c": 0.072}, "Pd": {"a": 0.057, "b": 0.049, "c": 0.054}, "O": {"a": 0.074, "b": 0.068, "c": 0.072}}}, "structure": {"cell": {"a": 5.928, "b": 6.043, "c": 8.519}, "sites": [["Mg", "4c", 0.25, 0.25, 0.25], ["Mg", "4e", 0, 0.25, 0.6425], ["Pd", "4a", 0, 0, 0], ["O", "8h", 0, 0.0194, 0.2355], ["O", "8i", 0.2265, 0.25, 0.0029]], "relaxed_in": "r²SCAN", "starting_structure": "a calculated one, made by putting other elements into a structure from the Materials Project or the Crystallography Open Database and relaxing it with the learned potential PET-OMat"}, "ground_state": {"method": "r²SCAN", "program": "dft", "energy_above_hull_meV_per_atom": 17, "magnetic_order": "none"}, "notes_on_the_results": {"notes": ["The zone's boundary is listed only where a wave doubles the cell. The softest mode there has 60% of its kinetic energy on Pd, 28% on O and 12% on Mg.", "The spectrum has no gap wider than 6 cm⁻¹.", "The remaining notes are on the crystal's structure and ground state.", "The crystal lies 17 meV per atom above another structure of this formula, one built by analogy with a form of Ni₂PdO₄, in space group Cmmm.", "In our tests on compounds of Rh, Ir, Pd, Pt or Au with oxygen or a halogen, so narrow a gap in r²SCAN was typically 45 to 65% narrower than HSE06's, which may itself be too wide."]}, "run_times": {"this_property": ["r²SCAN single point (14 atoms, 6×6×6 k-mesh): 18 s on 4 vCPUs (AMD EPYC).", "r²SCAN single point, 64 runs: from 11 s (14 atoms, 6×6×6 k-mesh) to 37 s (28 atoms, 108 k-points) on 16 vCPUs (AMD EPYC), summing to 22 min.", "r²SCAN DFPT permittivity and Born charges with their ground state (14 atoms, 144 k-points, further k-points of its own for the field's response): 80 s on 4 vCPUs (Intel Xeon Platinum 8488C).", "phonopy, phonon spectrum and thermal properties from given force constants (14 atoms): 6 s on 4 vCPUs (AMD EPYC).", "phonopy, phonon density of states from given force constants (14 atoms): 4 s on 4 vCPUs (AMD EPYC).", "phonopy, phonon dispersion from given force constants (14 atoms): 2 s on 4 vCPUs (AMD EPYC).", "Together these used 5.9 vCPU-hours."]}}